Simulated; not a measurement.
{"formula": "Ti2VPt", "space_group": "P4/mmm", "property": "magnetic ground state among collinear orders", "method": {"name": "r²SCAN", "program": "dft", "known_error": "On metals of V to Ni other than oxides and halides in our tests, it told rightly whether a magnet has a net moment or is an antiferromagnet in 82 of 96, made strong magnets' net moments 14% too large on average, and gave moments to 13 of 22 that have no magnetic order. Its competing phases and elements may have used any of our builds. Put on one zero, their energies agreed within 0.13 meV per atom in nine of ten, but about one magnetic run in fifty ended in another state."}, "notes": ["The moments are spins alone, and a site's is that within a sphere whose radius is about 0.4 of its atom's shortest bond.", "The values with spin–orbit coupling rest on a further run, with no atom moved and the spins started along c. All the others leave it out.", "Plain r²SCAN's moments in the antiferromagnetic metals that we tested were about right where the measured ones are large, but 1 to 2 μB too high where those are about 2 μB or less. Plain r²SCAN also gives moments, small or large, to many metals that have no magnetic order."], "caution": "Some of these results are doubtful; see the notes after them.", "structure": {"cell": {"a": 3.152, "c": 6.19}, "sites": [["Ti", "2g", 0, 0, 0.2442], ["V", "1c", 0.5, 0.5, 0], ["Pt", "1d", 0.5, 0.5, 0.5]], "relaxed_in": "r²SCAN", "starting_structure": "a calculated one from the Alexandria database"}, "values": {"magnetic_order": "antiferromagnetic", "kind_of_order_is_decided_in_this_method": true, "net_moment_μB_per_formula_unit": 0.0, "site_moments_μB": {"Ti": [0.08, -0.08], "V": [1.34, -1.34]}, "with_spin_orbit": {"sizes_of_spin_moments_μB": {"V": 1.35}}, "without_it_on_the_same_k_points": {"sizes_of_spin_moments_μB": {"V": 1.34}}, "list_of_orders": [{"order": "the ground state's order (spins opposed in half of the V–V pairs at 3.13 Å, half at 4.43 Å and all at 6.25 Å)", "energy_meV_per_magnetic_atom": -33}, {"order": "spins opposed in half of the V–V pairs at 3.13 Å, half at 4.43 Å and half at 6.25 Å", "energy_meV_per_magnetic_atom": -30}, {"order": "spins opposed in none of the V–V pairs at 3.13 Å, none at 4.43 Å and all at 6.25 Å", "energy_meV_per_magnetic_atom": -16.2}, {"order": "parallel spins", "energy_meV_per_magnetic_atom": 0}, {"order": "spins opposed in all of the V–V pairs at 3.13 Å, none at 4.43 Å and none at 6.25 Å", "energy_meV_per_magnetic_atom": 12.5}]}, "ground_state": {"method": "r²SCAN", "program": "dft", "energy_above_hull_meV_per_atom": 54}, "notes_on_the_results": {"notes": ["By their coarse meshes of k-points, the list's energies can be several meV off.", "The crystal lies 54 meV per atom above another structure of this formula, one from OQMD in space group Ama2.", "Spins are opposed in half of the V–V pairs at 3.15 Å and in half at 4.46 Å. The spins form (112) layers 1.8 Å apart, two up and two down.", "This is the lowest state found from nine collinear starts. The list's distances and energies, per V, are from rougher runs with fewer k-points, on the structure relaxed from parallel spins. With the two compared states relaxed and with the full k-points, this state lies 43 meV per V below parallel spins. The list leaves out further states, from +1.3 up.", "In its magnetic order, a distortion shifts atoms by up to 0.04 Å, which is averaged out in the structure that is given."]}}